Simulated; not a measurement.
{"formula": "C22H28N2O2S2", "space_group": "C2", "property": "electric field gradients and quadrupole couplings", "method": {"name": "r²SCAN+rVV10", "program": "dft", "known_error": "In our tests on 74 crystals, 83 quadrupole couplings of various elements lay typically 10% from the measured ones, and within 25% four times in five, though small ones can be far off."}, "notes": ["The gradients are for atoms at rest. Vzz is the tensor's principal value of largest size. A coupling is the size of eQVzz/h, for the isotope's tabulated quadrupole moment Q (Stone, IAEA, INDC(NDS)-0833, 2021). A site's number counts its element's sites in the structure's order.", "Our tests had no ²H, and no ¹⁴N in a molecule. Where water or a CH₃, NH₃ or NH₄ group turns, a measured coupling is an average, and can be far smaller.", "The remaining notes are on the crystal's structure and ground state.", "In a crystal of molecules, the gap in r²SCAN+rVV10 was typically 35 to 45% narrower than by G₀W₀ in our tests."], "caution": "Some of these results are doubtful; see the notes after them.", "values": {"sites": {"C1": {"Vzz_1e21_V_per_m2": 2.5, "asymmetry": 0.24}, "C2": {"Vzz_1e21_V_per_m2": 2.95, "asymmetry": 0.17}, "C3": {"Vzz_1e21_V_per_m2": 3.05, "asymmetry": 0.13}, "C4": {"Vzz_1e21_V_per_m2": 3.01, "asymmetry": 0.12}, "C5": {"Vzz_1e21_V_per_m2": 3.04, "asymmetry": 0.06}, "C6": {"Vzz_1e21_V_per_m2": 1.96, "asymmetry": 0.54}, "C7": {"Vzz_1e21_V_per_m2": 2.84, "asymmetry": 0.19}, "C8": {"Vzz_1e21_V_per_m2": 3.77, "asymmetry": 0.2}, "C9": {"Vzz_1e21_V_per_m2": 2.79, "asymmetry": 0.35}, "C10": {"Vzz_1e21_V_per_m2": 2.2, "asymmetry": 0.48}, "C11": {"Vzz_1e21_V_per_m2": 3.35, "asymmetry": 0.84}, "H1": {"Vzz_1e21_V_per_m2": 2.89, "asymmetry": 0.06, "isotope": "2H", "quadrupole_coupling_size_MHz": 0.2, "highest_NQR_line_MHz": 0.153}, "H2": {"Vzz_1e21_V_per_m2": 2.72, "asymmetry": 0.02, "isotope": "2H", "quadrupole_coupling_size_MHz": 0.188, "highest_NQR_line_MHz": 0.142}, "H3": {"Vzz_1e21_V_per_m2": 2.68, "asymmetry": 0.03, "isotope": "2H", "quadrupole_coupling_size_MHz": 0.185, "highest_NQR_line_MHz": 0.141}, "H4": {"Vzz_1e21_V_per_m2": 2.88, "asymmetry": 0.06, "isotope": "2H", "quadrupole_coupling_size_MHz": 0.199, "highest_NQR_line_MHz": 0.152}, "H5": {"Vzz_1e21_V_per_m2": 2.85, "asymmetry": 0.06, "isotope": "2H", "quadrupole_coupling_size_MHz": 0.197, "highest_NQR_line_MHz": 0.151}, "H6": {"Vzz_1e21_V_per_m2": 2.71, "asymmetry": 0.05, "isotope": "2H", "quadrupole_coupling_size_MHz": 0.187, "highest_NQR_line_MHz": 0.143}, "H7": {"Vzz_1e21_V_per_m2": 2.55, "asymmetry": 0.03, "isotope": "2H", "quadrupole_coupling_size_MHz": 0.176, "highest_NQR_line_MHz": 0.134}, "H8": {"Vzz_1e21_V_per_m2": 2.84, "asymmetry": 0.07, "isotope": "2H", "quadrupole_coupling_size_MHz": 0.196, "highest_NQR_line_MHz": 0.15}, "H9": {"Vzz_1e21_V_per_m2": 2.87, "asymmetry": 0.06, "isotope": "2H", "quadrupole_coupling_size_MHz": 0.198, "highest_NQR_line_MHz": 0.152}, "H10": {"Vzz_1e21_V_per_m2": 2.63, "asymmetry": 0.05, "isotope": "2H", "quadrupole_coupling_size_MHz": 0.182, "highest_NQR_line_MHz": 0.139}, "H11": {"Vzz_1e21_V_per_m2": 2.54, "asymmetry": 0.05, "isotope": "2H", "quadrupole_coupling_size_MHz": 0.176, "highest_NQR_line_MHz": 0.134}, "H12": {"Vzz_1e21_V_per_m2": 2.46, "asymmetry": 0.04, "isotope": "2H", "quadrupole_coupling_size_MHz": 0.17, "highest_NQR_line_MHz": 0.129}, "H13": {"Vzz_1e21_V_per_m2": 2.62, "asymmetry": 0.06, "isotope": "2H", "quadrupole_coupling_size_MHz": 0.181, "highest_NQR_line_MHz": 0.138}, "H14": {"Vzz_1e21_V_per_m2": 2.71, "asymmetry": 0.04, "isotope": "2H", "quadrupole_coupling_size_MHz": 0.187, "highest_NQR_line_MHz": 0.142}, "O": {"Vzz_1e21_V_per_m2": -18.9, "asymmetry": 0.84, "isotope": "17O", "quadrupole_coupling_size_MHz": 11.7, "highest_NQR_line_MHz": 3.17}, "N": {"Vzz_1e21_V_per_m2": -11.9, "asymmetry": 0.08, "Vzz_axis": "at 73° to its shortest bond (to C)", "isotope": "14N", "quadrupole_coupling_size_MHz": 5.89, "highest_NQR_line_MHz": 4.53}, "S": {"Vzz_1e21_V_per_m2": -27.1, "asymmetry": 0.71, "isotope": "33S", "quadrupole_coupling_size_MHz": 45.4, "highest_NQR_line_MHz": 24.5}}}, "structure": {"cell": {"a": 19.593, "b": 8.763, "c": 5.925, "beta": 91.25}, "sites": [["C", "4c", 0.0622, 0, 0.2536], ["C", "4c", 0.0671, 0.5429, 0.7636], ["C", "4c", 0.0851, 0.6772, 0.6556], ["C", "4c", 0.0955, 0.5087, 0.9754], ["C", "4c", 0.1315, 0.7771, 0.7586], ["C", "4c", 0.1346, 0.0521, 0.2043], ["C", "4c", 0.1419, 0.6082, 0.0772], ["C", "4c", 0.1588, 0.1872, 0.3504], ["C", "4c", 0.1608, 0.7429, 0.9688], ["C", "4c", 0.2122, 0.8483, 0.0786], ["C", "4c", 0.2351, 0.0015, 0.4146], ["H", "4c", 0.0308, 0.4647, 0.685], ["H", "4c", 0.0503, 0.8916, 0.1708], ["H", "4c", 0.0567, 0.9855, 0.4359], ["H", "4c", 0.0638, 0.7039, 0.4898], ["H", "4c", 0.0808, 0.4046, 0.0607], ["H", "4c", 0.1176, 0.25, 0.4298], ["H", "4c", 0.1377, 0.0806, 0.0242], ["H", "4c", 0.1456, 0.8815, 0.6734], ["H", "4c", 0.164, 0.5827, 0.2425], ["H", "4c", 0.1893, 0.2662, 0.2502], ["H", "4c", 0.2323, 0.9277, 0.9516], ["H", "4c", 0.2217, 0.5473, 0.6811], ["H", "4c", 0.2551, 0.7814, 0.1469], ["H", "4c", 0.2461, 0.4207, 0.4583], ["O", "4c", 0.2003, 0.1199, 0.5247], ["N", "4c", 0.1834, 0.9311, 0.2673], ["S", "4c", -0.002, 0.1406, 0.1722]], "relaxed_in": "r²SCAN+rVV10", "starting_structure": "a measured one from the Crystallography Open Database"}, "ground_state": {"method": "r²SCAN+rVV10", "program": "dft", "energy_above_hull_meV_per_atom": 185, "magnetic_order": "none"}, "notes_on_the_results": {"notes": ["Among the atoms of N, Vzz lies along 2 different directions.", "By Löwdin's projections, N's p orbital along the axis of Vzz holds 1.70 electrons, and the two across it 1.12 each on average. These counts move charge from anions to cations, so they compare only between sites with like neighbours, and to about 0.03 electron. In our tests such counts followed large changes of a gradient, but not always those of about 10%.", "Where the asymmetry is near 1, Vzz's sign and axis say little.", "The remaining notes are on the crystal's structure and ground state.", "Its volume ends 7% smaller than in the measured structure from which it began. The calculation leaves out thermal and zero-point expansion."]}, "run_times": {"this_property": ["r²SCAN+rVV10 single point with electric field gradients (56 atoms, 96 k-points): 27 s on 16 vCPUs (AMD EPYC).", "r²SCAN+rVV10 single point (56 atoms, 96 k-points): 40 s on 16 vCPUs (AMD EPYC).", "Together these used 18 vCPU-minutes."]}}